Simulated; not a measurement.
{"formula": "BaAg(SeO3)2", "space_group": "C2/c", "property": "refractive index and optical absorption", "method": {"name": "r²SCAN by independent particles, moved to HSE06's gap, without excitons, local fields, phonons or spin–orbit coupling", "program": "dft", "known_error": "We have no test on magnets, and in our tests on 54 other crystals with direct gaps over 1.2 eV, it missed the refractive index measured below the gap by 3% on average."}, "notes": ["The onsets share the error of HSE06's gap. We have no test on such magnets, and in our tests on 44 magnetic insulators of 3d metals HSE06 missed the measured gap by 0.7 eV on average.", "The remaining notes are on the crystal's structure and ground state.", "r²SCAN can choose the wrong magnetic order, or give one to a crystal that really has none."], "caution": "Some of these results are doubtful; see the notes after them.", "structure": {"cell": {"a": 8.033, "b": 5.424, "c": 16.262, "beta": 90.53}, "sites": [["Ag", "4a", 0, 0, 0], ["Ba", "4e", 0, 0.03, 0.25], ["Se", "8f", 0.1253, 0.4959, 0.0993], ["O", "8f", 0.0113, 0.2366, 0.6041], ["O", "8f", 0.034, 0.2834, 0.4097], ["O", "8f", 0.1773, 0.4618, 0.1986]], "relaxed_in": "r²SCAN", "starting_structure": "a calculated one from the Open Quantum Materials Database"}, "values": {"refractive_index_at_long_wavelengths": 1.95, "electronic_permittivity": 3.81, "refractive_index_at_589_nm": 2.31, "refractive_index_at_589_nm_by_polarisation": {"at 19° from a": 1.75, "at 19° from c": 2.03, "along b": 2.98}, "birefringence_at_long_wavelengths": 0.444, "birefringence_at_589_nm": 1.228, "abbe_number": null, "onset_of_direct_absorption_at_1_per_μm_eV": 2.28, "onset_above_band_gap_eV": 0.05, "onset_of_direct_absorption_at_10_per_μm_eV": 2.28, "direct_absorption_at_589_nm_per_μm": 0, "efficiency_of_an_ideal_solar_cell_0.5_μm_thick_by_direct_absorption_percent": 7.8}, "ground_state": {"method": "r²SCAN", "program": "dft", "energy_above_hull_meV_per_atom": 61, "magnetic_order": "antiferromagnetic"}, "notes_on_the_results": {"notes": ["Every transition is moved up by 1.35 eV, which makes the least direct gap 2.28 eV, as in HSE06. The band gap in HSE06 is 2.23 eV, and without phonons nothing is absorbed between the two.", "The transition across r²SCAN's least direct gap is weak: its Kane energy 2|p|²/m is 0.17 eV, as a mean over polarisations. Several states lie at each end, and the Kane energy is summed over those at one end. No transition at that point up to 3.0 eV higher has a mean Kane energy of 1 eV. But absorption is strong just above that gap, so the transition across the least direct gap doesn't describe the edge.", "Some polarisation reaches 1 per μm at 2.28 eV, but from 2.55 to 3.01 eV none does, and only at 3.38 eV do they all. The first polarisation lies along b and the last at 15° from a, 90° apart. In between, the strongest absorption falls back to 0.00 per μm, at 2.62 eV.", "Up to 9 eV, the mean ε₂, smoothed by 0.1 eV, has peaks of 4.0 at 4.1 eV, 0.91 at 4.8 eV and 3.2 at 7.6 eV.", "The mean index doesn't rise from 656 nm to 486, where it is 2.13 and 1.57, so it has no Abbe number.", "Sunlight (AM1.5G) offers 10.1 mA/cm² above the band gap of 2.23 eV, of which a film 500 nm thick on a mirror, with no reflection at its front, absorbs 4.5. With only the radiative loss of a perfect absorber with that gap, a film's efficiency would be 7.8%. That is as uncertain as the absorption near the edge.", "The shift exceeds the gap that it corrects, so the strength of the absorption near the edge is uncertain. Where that absorption is strong, the index is uncertain too, even at long wavelengths. In a magnet one shift for all transitions is crude, and those within an ion's own shell, which colour many such crystals, are missing. Local fields, which are strong in a molecule or a molecular ion, would lower the index most along its bonds, and can halve the birefringence.", "A weaker band lies below the main absorption, and the onset at 1 per μm may be either's.", "The remaining notes are on the crystal's structure and ground state.", "Without a U, the gap in r²SCAN of a compound with moments on an open d shell can be several times too narrow."]}, "run_times": {"this_property": ["HSE06 single point with band energies (40 atoms, 8 k-points, bands at 6 k-points, spin-polarised): 88 s on 32 vCPUs (AMD EPYC).", "r²SCAN single point with independent-particle optics (40 atoms, 60 k-points, 354 bands, k·p interpolation between the k-points, spin-polarised): 4.1 min on 16 vCPUs (AMD EPYC).", "r²SCAN single point with independent-particle optics (40 atoms, 60 k-points, 1 k-point for the optics, 74 empty bands, spin-polarised): 93 s on 16 vCPUs (AMD EPYC).", "Together these used 2.3 vCPU-hours."]}}